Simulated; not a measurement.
{"formula": "ZrTiAu6", "space_group": "C2/m", "property": "Bader charges", "method": {"name": "r²SCAN, with Bader's analysis of the density", "program": "our DFT code", "known_error": "In our tests on over 100 crystals, our DFT code's and VASP's mean charges of an element differed by 0.01 e in the median, and by about 0.3 e at most, in perchlorates, where our DFT code's match a calculation with all the electrons."}, "notes": ["Sites are numbered by element in the order of the structure's list, and are given only where an element's atoms differ by 0.05 e or more.", "A Bader charge is not an oxidation state: in a salt it's usually smaller, and in an alloy it also counts how the atoms share the space.", "Our own script averages the atoms' charges, and gives any maximum of the density on a bond between two like atoms of a non-metal or metalloid to those atoms.", "Electrons between the atoms, as in an electride, count as an atom's unless the density has a maximum there.", "The values leave out spin–orbit coupling.", "The remaining notes are on the crystal's structure and ground state.", "r²SCAN can give a metal moments that are too large, or that the real one lacks, and can choose the wrong order."], "structure": {"cell": {"a": 8.813, "b": 4.293, "c": 8.562, "beta": 119.06}, "sites": [["Zr", "2a", 0, 0, 0], ["Ti", "2c", 0, 0, 0.5], ["Au", "4i", 0.2478, 0, 0.8675], ["Au", "4i", 0.2517, 0, 0.381], ["Au", "4i", 0.4967, 0, 0.2503]], "relaxed_in": "r²SCAN", "starting_structure": "a calculated one from the Alexandria database"}, "values": {"mean_charges_e": {"Zr": 1.88, "Ti": 1.57, "Au": -0.57}, "charges_of_unlike_sites_e": {"Au1": -0.66, "Au2": -0.6, "Au3": -0.47}, "mean_basin_volumes_Å3": {"Zr": 12.9, "Ti": 10.4, "Au": 19.7}}, "ground_state": {"method": "r²SCAN", "program": "our DFT code", "energy_above_hull_meV_per_atom": 79, "magnetic_order": "antiferromagnetic"}, "run_times": {"this_property": ["Our DFT code, r²SCAN single point with Bader charges (16 atoms, 360 k-points, spin-polarised): 5.9 min on 16 vCPUs (Intel Xeon)."]}}